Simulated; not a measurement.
{"formula": "PbPtPuO6", "space_group": "P-31c", "property": "relaxed structure and formation energy", "method": {"name": "r²SCAN", "program": "dft", "known_error": "On compounds of Pa to Cm in our tests, with or without rVV10, it missed over 50 measured formation enthalpies by 0.07 to 0.08 eV per atom and 147 volumes by 2.2% on average."}, "notes": ["A learned potential took the relaxation's first steps, and DFT finished it. No distortion of lower symmetry was looked for, except any that an order of spins or orbitals brings, so the crystal may be unstable against one.", "The values with spin–orbit coupling rest on a further run, with no atom moved. All the others leave it out. With Pa to Cm we haven't tested the coupling's effect on the formation energy against measurement, and it can differ much between functionals and between programs.", "The hull is built from a list of measured and predicted phases of these elements, in the same method. Most of those were relaxed by a learned potential and then loosely by DFT, which in a few left the potential's cell as it was.", "In our tests the cohesive energies of 22 transition metals missed by 0.4 eV per atom on average, and a compound carries its elements' errors in proportion.", "In our tests the cohesive energies of Th to Cm missed by up to 1 eV per atom.", "Without spin–orbit coupling, which lowers free atoms of Tl, Pb, Bi and Po, the cohesive energy is too high.", "The density takes Pu's mass number as 244.", "The formation energy is relative to fcc Pb, fcc Pt, distorted δ-Pu (not its usual form, antiferromagnetic in r²SCAN, unlike the real metal) and O₂ molecules.", "Our list of phases has no other structure of this formula, so none was compared.", "Plutonium has no stable isotope, so this crystal is radioactive.", "Where empty 5f levels set the gap, that in r²SCAN can be far narrower than a hybrid functional's, and we haven't tested it against measurement."], "structure": {"cell": {"a": 5.29, "c": 11.11}, "sites": [["Pb", "2b", 0, 0, 0], ["Pt", "2c", "1/3", "2/3", 0.25], ["Pu", "2d", "2/3", "1/3", 0.25], ["O", "12i", 0.0067, 0.362, 0.1482]], "relaxed_in": "r²SCAN", "before_relaxation": {"source": "a calculated one from the Alexandria database", "space_group": "P-31c", "cell": {"a": 5.374, "c": 11.13}, "sites": [["Pb", "2b", 0, 0, 0], ["Pt", "2c", "1/3", "2/3", 0.25], ["Pu", "2d", "2/3", "1/3", 0.25], ["O", "12i", 0.0069, 0.363, 0.1471]]}}, "values": {"formation_energy_eV_per_atom": -1.582, "energy_above_hull_meV_per_atom": 182, "cohesive_energy_eV_per_atom": 4.78, "band_gap_eV": 1.1, "gap_is_direct": true, "least_direct_gap_eV": 1.1, "density_g_per_cm3": 9.16, "volume_Å3_per_atom": 14.96, "magnetic_order": "none", "formation_energy_with_spin_orbit_eV_per_atom": -1.635, "band_gap_with_spin_orbit_eV": 1.01, "least_direct_gap_with_spin_orbit_eV": 1.01, "dimensions_of_bonding": 3, "is_polar": false, "nearest_neighbours_Å": {"Pt–O": 2.02, "Pu–O": 2.07, "Pb–O": 2.51}, "neighbours": {"Pb": "6 O at 2.51 Å [PbO₆ octahedron, angles 82 to 98°]", "Pt": "6 O at 2.02 Å [PtO₆ octahedron, angles 84 to 93°]", "Pu": "6 O at 2.07 Å [PuO₆ octahedron, angles 82 to 93°]", "O": "1 Pt at 2.02 Å, 1 Pu at 2.07 Å and 1 Pb at 2.51 Å"}, "shortest_distances_of_other_pairs_Å": {"Pt–Pu": 3.05}, "lowest_mixture_of_other_formulas": [{"formula": "Pb3Pt4O14", "space_group": "R-3m", "share_of_atoms": 0.583, "formation_energy_eV_per_atom": -0.84, "structure_is_from": "our own calculations"}, {"formula": "PuO2", "space_group": "Fm-3m", "share_of_atoms": 0.333, "formation_energy_eV_per_atom": -3.581, "structure_is_from": "the Materials Project"}, {"formula": "PbO2", "space_group": "P4_2/mnm", "share_of_atoms": 0.083, "formation_energy_eV_per_atom": -0.964, "structure_is_from": "the Materials Project"}], "energy_above_that_mixture_meV_per_atom": 182}, "notes_on_the_results": {"notes": ["Through its 6 O, Pb shares corners with 6 Pt and 6 Pu. Through its 6 O, Pt shares edges with 3 Pu, and corners with 6 Pb. Through its 6 O, Pu shares edges with 3 Pt, and corners with 6 Pb.", "No moments survive from a start with parallel spins. The first, coarse run had moments, which died in the relaxation.", "The band gap is direct, at M. The conduction bands are as low at Γ, to within 0.01 eV.", "Spin–orbit coupling changes the gap by at most a third, and on average narrows the direct gaps by under a third of the least one, so the bands are taken not to be inverted by it."]}, "run_times": {"relaxation_and_ground_state": ["The learned potential PET-OMat, first guess at the structure, which DFT may not use (18 atoms): 7 s on 4 vCPUs (AMD EPYC).", "r²SCAN single point, 3 runs (18 atoms): from 14 s (32 k-points) to 62 s (48 k-points, spin-polarised) on 4 vCPUs (Intel Xeon), summing to 2.0 min.", "r²SCAN single point (18 atoms, 48 k-points, spin-polarised): 22 s on 16 vCPUs (AMD EPYC).", "r²SCAN relaxation, 2 runs (18 atoms, 75 k-points, spin-polarised, 4 steps): 49 to 73 s each on 16 vCPUs (Intel Xeon).", "r²SCAN single point with band energies, 2 runs (18 atoms, 48 k-points): 29 s (bands at 22 k-points) and 42 s (bands at 36 k-points) on 4 vCPUs (Intel Xeon).", "r²SCAN+SOC single point with band energies, 2 runs (18 atoms, 32 k-points): 23 s (bands at 8 k-points) and 6.5 min (with a search for the band edges over many further k-points) on 16 vCPUs.", "Together these used 2.7 vCPU-hours."]}}